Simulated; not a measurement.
{"formula": "Li2PbVCl6", "space_group": "R3", "property": "magnetic ground state among collinear orders", "method": {"name": "r²SCAN+U (U = 1 eV on V)", "program": "dft", "known_error": "On oxides and halides with a U in our tests, it told rightly whether a magnet has a net moment or is an antiferromagnet in 158 of 184, missed measured ordered moments by 0.3 μB on average, and gave an order to 10 of 11 that really have none. Its competing phases and elements may have used any of our builds. Put on one zero, their energies agreed within 0.13 meV per atom in nine of ten, but about one magnetic run in fifty ended in another state."}, "notes": ["The moments are spins alone, and a site's is that within a sphere whose radius is about 0.4 of its atom's shortest bond.", "The values with spin–orbit coupling rest on a further run, with no atom moved and the spins started along c. All the others leave it out.", "In our tests on five chlorides and bromides, the gap in r²SCAN with a U was up to 1.5 eV too narrow.", "With spin–orbit coupling a gap in r²SCAN+U is usually too narrow, so it needn't be nearer the real one than the gap without."], "caution": "Some of these results are doubtful; see the notes after them.", "structure": {"cell": {"a": 6.587, "c": 18.092}, "sites": [["Li", "3a", 0, 0, 0], ["Li", "3a", 0, 0, 0.4863], ["Pb", "3a", 0, 0, 0.1975], ["V", "3a", 0, 0, 0.6848], ["Cl", "9b", 0.0011, 0.3327, 0.756], ["Cl", "9b", 0.0168, 0.6182, 0.2646]], "relaxed_in": "r²SCAN+U (U = 1 eV on V)", "starting_structure": "a calculated one from the Alexandria database"}, "values": {"magnetic_order": "antiferromagnetic", "kind_of_order_is_decided_in_this_method": false, "net_moment_μB_per_formula_unit": 0.0, "site_moments_μB": {"V": [2.51, -2.51]}, "with_spin_orbit": {"sizes_of_spin_moments_μB": {"V": 2.5}}, "without_it_on_the_same_k_points": {"sizes_of_spin_moments_μB": {"V": 2.51}}, "list_of_orders": [{"order": "the ground state's order (spins opposed in none of the V–V pairs at 6.59 Å and all at 7.13 Å)", "energy_meV_per_magnetic_atom": -0.4}, {"order": "spins opposed in 2/3 of the V–V pairs at 6.59 Å and 1/3 at 7.13 Å", "energy_meV_per_magnetic_atom": -0.2}, {"order": "parallel spins", "energy_meV_per_magnetic_atom": 0}, {"order": "spins opposed in 2/3 of the V–V pairs at 6.59 Å and 2/3 at 7.13 Å", "energy_meV_per_magnetic_atom": 0.0}]}, "ground_state": {"method": "r²SCAN+U", "program": "dft", "energy_above_hull_meV_per_atom": 45}, "notes_on_the_results": {"notes": ["By their coarse meshes of k-points, the list's energies can be several meV off.", "The lowest orders that were compared lie within 1 meV per magnetic atom of each other, so in this method the crystal would order only below about 10 K, if at all, unless other pairs of spins couple more strongly.", "The magnetic order is undecided, since the lowest states are too close to rank with confidence. One of them has a net moment of 3.0 μB per formula unit, and the values are for another. Spins are parallel out to 6.59 Å, and opposed in all of the V–V pairs at 7.13 Å and in all at 9.71 Å. The spins form alternating (001) layers, 6.0 Å apart. With its spins parallel, the net moment is 3.00 μB per formula unit, which counts the spin outside the spheres too.", "This is the lowest state found from five collinear starts. The list's distances and energies, per V, are from rougher runs with fewer k-points, on the structure relaxed from parallel spins. With the full k-points, and relaxed only where that promised a gain, this state lies 0.4 meV per V below parallel spins. Relaxing this order promised next to no gain, so its structure is the one to which the parallel start relaxed. The gap depends on the order: in r²SCAN+U and on the same k-points, another state, with a net moment of 3.0 μB per formula unit, has a gap that is 0.19 eV narrower. The list leaves out the state without moments, which lies at +3060."]}}